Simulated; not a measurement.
{"formula": "Cr2Ni6Pt", "space_group": "C2/m", "property": "a calculation that gave no result", "of": {"calculation": "magnetocrystalline anisotropy", "settings": {"functional": "r2SCAN", "self-consistent": false}}, "method": {"name": "magnetocrystalline anisotropy, for the crystal as relaxed in r²SCAN", "program": "dft"}, "notes": ["The remaining notes are on the crystal's structure and ground state.", "r²SCAN puts the magnetic metals Cr, Fe and Co too low in energy beside many of their compounds, so one that has been made can seem unstable, most of all where that element is among its competing phases.", "r²SCAN can give a metal moments that are too large, or that the real one lacks, and can choose the wrong order."], "structure": {"cell": {"a": 8.051, "b": 3.582, "c": 7.6, "beta": 108.75}, "sites": [["Cr", "4i", 0.324, 0, 0.7667], ["Ni", "4i", 0.0026, 0, 0.3409], ["Ni", "4i", 0.3369, 0, 0.4498], ["Ni", "4i", 0.3346, 0, 0.1196], ["Pt", "2a", 0, 0, 0]], "relaxed_in": "r²SCAN", "starting_structure": "a calculated one from the Alexandria database"}, "ground_state": {"method": "r²SCAN", "program": "dft", "energy_above_hull_meV_per_atom": 79, "magnetic_order": "antiferromagnetic"}, "notes_on_the_results": {"notes": ["The anisotropy is not settled, since the spins' response to spin–orbit coupling comes out unstable. An unstable response may be the method's fault, or the calculated collinear order may be no minimum."]}, "run_times": {"this_calculation": ["r²SCAN single point with force-theorem magnetic anisotropy, stopped by an error, 3 runs (18 atoms, 192 k-points, spin-polarised): 2.2 to 18 min each on 16 vCPUs (AMD EPYC), summing to 23 min."]}}